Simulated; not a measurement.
{"formula": "Sr5LaIn6", "space_group": "Cmmm", "property": "plasma frequency and Fermi velocity", "method": {"name": "r²SCAN", "program": "The DFT code and BoltzTraP2 26.3.1", "known_error": "In our tests on 28 metals, its plasma frequencies missed the measured ones by 13% in the median and were mostly too high, most of all in the magnets Fe and FeSn, at 1.7 and 2.6 times the measured."}, "notes": ["BoltzTraP2 interpolated the bands from 662 irreducible k-points. The sums over the Fermi surface are at 300 K, without spin–orbit coupling. The plasma frequency is Drude's, unscreened. All electrons are taken to have one mean free path λ, which isn't calculated. Correlations that make electrons heavier are left out."], "values": {"plasma_frequency_eV": 3.99, "rms_fermi_velocity_1e5_m_per_s": 5.99, "resistivity_times_mean_free_path_1e-16_ohm_m2": 19.8, "lowest_plasma_frequency_eV": 3.62, "highest_plasma_frequency_eV": 4.39, "resistivity_times_mean_free_path_along_best_axis_1e-16_ohm_m2": 17.2, "resistivity_times_mean_free_path_along_worst_axis_1e-16_ohm_m2": 22.7}, "structure": {"cell": {"a": 5.734, "b": 17.199, "c": 8.021}, "sites": [["Sr", "2a", 0, 0, 0], ["Sr", "4i", 0, 0.3322, 0], ["Sr", "4j", 0, 0.3301, 0.5], ["La", "2d", 0, 0, 0.5], ["In", "4l", 0, 0.5, 0.2572], ["In", "8n", 0, 0.1627, 0.2543]], "relaxed_in": "r²SCAN", "starting_structure": "a calculated one from the Alexandria database"}, "ground_state": {"method": "r²SCAN", "program": "dft", "energy_above_hull_meV_per_atom": 26, "magnetic_order": "none"}, "notes_on_the_results": {"notes": ["The plasma frequency is 4.39 eV along b, 3.92 along a and 3.62 along c, with a root mean square of 3.99. On their own k-mesh, these sums have 0.56 states per eV and atom at the Fermi level.", "The resistivity times λ is 17.2 × 10⁻¹⁶ Ω m² along b, 20.4 along a and 22.7 along c, with a harmonic mean of 19.8."]}, "run_times": {"this_property": ["r²SCAN single point with band energies, 7 runs (12 atoms, 144 k-points): from 14 s (bands at 45 k-points) to 35 s (bands at 662 k-points) on 16 vCPUs (AMD EPYC), summing to 3.1 min.", "BoltzTraP2, band interpolation and Boltzmann transport, 4 runs (12 atoms, 9 bands): from 5 s (45 irreducible k-points) to 6 s (662 irreducible k-points) on 4 vCPUs (AMD EPYC), summing to 23 s.", "Together these used 51 vCPU-minutes."]}}